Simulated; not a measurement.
{"formula": "Zn2WMoO6", "space_group": "P2_1/c", "property": "magnetic ordering temperature, exchange couplings and magnons", "method": {"name": "r²SCAN+U (U = 3 eV on W and 2.7 eV on Mo) fit to collinear orders' energies, with a classical Monte Carlo", "program": "The DFT code and UppASD 6.0.2", "known_error": "On oxides and fluorides with a U it was mostly too low, and came within a quarter of the measured ordering temperature for 7 of 9 in our first test but only 1 of 11 in a second, where it gave 0.1 to 2 times the measured one, and it was far too high for a ferromagnetic iodide."}, "notes": ["The couplings are from the energies of collinear orders, with the relaxed crystal held. 24 runs were made, in cells of up to 40 atoms. The k-meshes have 24 to 48 points.", "The Curie–Weiss temperature is much rougher than an ordering temperature, and can have the wrong sign where couplings compete.", "A coupling's neighbours are the number of such pairs that an atom of its first site has, on average.", "With a U the couplings and magnons may still be too strong. Classical spins order too low, which can hide that in the temperature.", "The values leave out spin–orbit coupling.", "The remaining notes are on the crystal's structure and ground state.", "The gap in r²SCAN+U may be too narrow, but a U on Mo or W can also open a gap in a crystal that is really a metal.", "The magnetic orders were compared without spin–orbit coupling, which is strong on W, and can change which is lowest.", "r²SCAN+U can choose the wrong magnetic order, or give one to a crystal that really has none."], "structure": {"cell": {"a": 5.278, "b": 5.291, "c": 9.305, "beta": 123.53}, "sites": [["Zn", "4e", 0.2681, 0.0217, 0.7511], ["W", "2a", 0, 0, 0], ["Mo", "2d", 0.5, 0, 0.5], ["O", "4e", 0.0818, 0.1784, 0.424], ["O", "4e", 0.2581, 0.6581, 0.4397], ["O", "4e", 0.3588, 0.1057, 0.2403]], "relaxed_in": "r²SCAN+U (U = 3 eV on W and 2.7 eV on Mo)", "starting_structure": "a calculated one from the Alexandria database"}, "values": {"curie_temperature_K": 81, "mean_field_temperature_K": 123, "curie_weiss_temperature_K": 79, "model_keeps_the_order": true, "magnon_bandwidth_meV": 82, "spin_wave_stiffness_meV_Å2": 62, "exchange_stiffness_pJ_per_m": 0.92, "mean_spins_with_what_they_induce_μB": {"W": 1.0, "Mo": 3.0}, "chief_couplings": [{"pair": "W–Mo", "distance_Å": 3.74, "neighbours": 2, "J_meV": 7.1}, {"pair": "W–Mo", "distance_Å": 3.74, "neighbours": 2, "J_meV": 6.73}, {"pair": "W–Mo", "distance_Å": 3.88, "neighbours": 2, "J_meV": 1.47}, {"pair": "Mo–Mo", "distance_Å": 5.28, "neighbours": 2, "J_meV": 0.9}, {"pair": "Mo–Mo", "distance_Å": 5.28, "neighbours": 2, "J_meV": 0.8}, {"pair": "Mo–Mo", "distance_Å": 5.35, "neighbours": 4, "J_meV": 0.2}, {"pair": "Mo–Mo", "distance_Å": 5.42, "neighbours": 4, "J_meV": -0.37}, {"pair": "Mo–Mo", "distance_Å": 7.47, "neighbours": 2, "J_meV": -0.18}, {"pair": "W–W", "distance_Å": 5.35, "neighbours": 4, "J_meV": 0.32}, {"pair": "W–W", "distance_Å": 5.42, "neighbours": 4, "J_meV": 0.15}, {"pair": "W–W", "distance_Å": 7.47, "neighbours": 2, "J_meV": -0.88}]}, "ground_state": {"method": "r²SCAN+U", "program": "dft", "energy_above_hull_meV_per_atom": 83, "magnetic_order": "ferromagnetic"}, "notes_on_the_results": {"notes": ["They are fitted to E = −Σ J e·e over pairs of unit vectors, so a positive J favours parallel spins. There are 15 couplings, out to 7.5 Å, which take in those of longer bonds. Of the couplings, 4 are too small to tell from none, and taken as none. The fit has no separate term for 4 bonds within that reach, the shortest at 6.56 Å, so their couplings are either missing or taken in by others. The fit misses the energies by 0.08 meV per spin, where those energies span 31 meV per spin.", "All of one atom's couplings add up to: W +30.7, Mo +33.0 meV.", "In the model this order is stable against every small turn, so no spiral, canting or other order lies lower.", "The magnons are from linear spin-wave theory without anisotropy. Their stiffness is the geometric mean of three principal values that run from 26 to 97 meV Å².", "With the same couplings, quantum spins that all had one S would have mean-field and Curie–Weiss temperatures (S + 1)/S times as large as these classical ones. But the model's moments differ in size, and if the real spins do too, no such factor holds."]}, "run_times": {"this_property": ["r²SCAN+U single point, 22 runs (spin-polarised): from 13 s (20 atoms, 48 k-points) to 27 s (40 atoms, 24 k-points) on 16 vCPUs (AMD EPYC), summing to 7.3 min.", "r²SCAN+U single point, 2 runs (20 atoms, 48 k-points, spin-polarised): 22 to 23 s each on 4 vCPUs (AMD EPYC).", "UppASD, classical Heisenberg Monte Carlo temperature scan with the model's ground state and spin waves (4 spins and 36 couplings per cell, supercells of some thousands of spins): 15 s on 16 vCPUs (AMD EPYC).", "Together these used 2.1 vCPU-hours."]}}